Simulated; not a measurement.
{"formula": "Li2PaNpO6", "space_group": "R-3", "property": "band gap", "method": {"name": "HSE06, without phonons or spin–orbit coupling", "program": "dft", "known_error": "We have no test on such magnets, and in our tests on four magnetic dioxides of actinides HSE06 missed the measured gap by 0.3 eV on average."}, "notes": ["The least direct gap is taken within one spin.", "Spin–orbit coupling, which is left out, splits a partly filled f shell, and may change this gap markedly.", "Coordinates of k are in the reciprocal axes of the conventional cell.", "The remaining notes are on the crystal's structure and ground state.", "Few compounds of Pa have been made, so a missing competing phase is likelier than usual.", "A partly filled 5f shell has several states in r²SCAN, and a calculation can end in one that is up to 0.1 eV per atom above the lowest, with another gap and another ranking of the magnetic orders.", "The ground state's moments on neptunium are the spins alone, without the orbital moments that spin–orbit coupling brings. The real moments on neptunium, and their order, may be quite different, or they may vanish.", "r²SCAN puts the filled 5f levels of neptunium too high and the empty ones too low, so the real gap may be much wider than r²SCAN's, as it was by 1.5 to 2 eV in our tests of three dioxides.", "r²SCAN can choose the wrong magnetic order, or give one to a crystal that really has none."], "caution": "The crystal's structure or ground state is in some doubt; see the notes after the results.", "structure": {"cell": {"a": 5.399, "c": 15.35}, "sites": [["Li", "6c", 0, 0, 0.225], ["Pa", "3a", 0, 0, 0], ["Np", "3b", 0, 0, 0.5], ["O", "18f", 0.0032, 0.3555, 0.7534]], "relaxed_in": "r²SCAN", "starting_structure": "a calculated one from the Alexandria database"}, "values": {"band_gap_eV": 2.92, "gap_type": "indirect", "valence_top_at": "Γ", "conduction_bottom_at": "zone-boundary point k = (0, 0.5, 1)", "least_direct_gap_eV": 2.98, "least_direct_gap_at": "Γ", "band_gap_with_spin_orbit_eV": null}, "ground_state": {"method": "r²SCAN", "program": "dft", "energy_above_hull_meV_per_atom": 68, "band_gap_eV": 1.0, "band_gap_with_spin_orbit_eV": 0.77, "magnetic_order": "ferromagnetic", "kind_of_order_is_decided_in_this_method": false}, "notes_on_the_results": {"notes": ["Both edges belong to the majority spin.", "HSE06 with spin–orbit coupling isn't set up here for magnets. The change that the coupling makes in r²SCAN would leave a gap of 2.69 eV, but what it does to this partly filled shell there needn't hold in HSE06.", "The remaining notes are on the crystal's structure and ground state.", "The magnetic order is undecided, since the lowest states are too close to rank with confidence.", "The gap depends on the order: in r²SCAN and on the same k-points, another state, with opposed spins and no net moment, has a gap that is 0.12 eV wider.", "A run with spin–orbit coupling can settle in several states, so it was started both afresh and from the saved density of a run without the coupling. The start from the density gives the values with the coupling, since it ended 166 meV per Np atom below the fresh start, which had a gap of 0.19 eV. These starts can't rule out a still lower state. Each run that read the density was on the DFT code, and its time includes a repeat of the run that saved it."]}, "run_times": {"this_property": ["HSE06 single point, 2 runs (10 atoms, 4×4×4 k-mesh, spin-polarised): 52 s to 5.5 min each on 16 vCPUs (Intel Xeon).", "PBEsol+U single point, 2 runs (10 atoms, 25 k-points, spin-polarised): 7 to 19 s each on 4 vCPUs (Intel Xeon).", "PBEsol+U search for the lowest filling of the orbitals (10 atoms, 25 k-points, spin-polarised, light settings): 2.7 min on 4 vCPUs (Intel Xeon).", "Together these used 1.9 vCPU-hours."]}}